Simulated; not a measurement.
{"formula": "Ca2Ag9Zn3", "space_group": "C222", "property": "optical response and colour of a metal", "method": {"name": "r²SCAN", "program": "dft", "known_error": "In our tests on 21 metals, its reflectance near 633 nm missed the measured one by 4 percentage points in the median, but by 19 to 28 in copper, TiN and AuAl₂, and in an earlier test by 38 in VN."}, "notes": ["The spectrum is that of independent particles, without local fields or spin–orbit coupling. The free electrons' damping isn't calculated, but taken as 0.1 eV. The transitions between bands are smeared by 0.1 eV, and their lifetimes, which would smooth peaks and dips, are left out.", "A reflectance is a flat surface's at normal incidence, and the colour is that of its mirror reflection in daylight. They and ε are means over polarisations. The film is free-standing and has that mean ε, and the sunlight is AM1.5G. The sphere is far smaller than the wavelength, and a value for a range is a mean over photon energy.", "r²SCAN puts the filled d bands of Ag too high, so any transitions from them begin too low, in a true metal by some tenths of an eV.", "The lowest plasmon is taken as the first energy at which ε₁ rises through zero with an ε₂ under 2, or under 5 if that zero is sharp. The strongest peak of energy loss can lie far higher."], "values": {"unscreened_plasma_energy_of_free_electrons_eV": 5.2, "least_unscreened_plasma_energy_over_polarisations_eV": 5.05, "polarisation_of_plasmon_and_onset": "none, as they are those of the mean ε", "lowest_plasmon_eV": 8.0, "interband_onset_eV": null, "reflectance_percent": {"450 nm": 71, "550 nm": 77, "633 nm": 82, "650 nm": 83}, "permittivity_at_633_nm": {"ε1": -19, "ε2": 9.5}, "interband_ε2": {"0.5 eV": 85, "0.75 eV": 63, "1 eV": 49, "1.25 eV": 35, "1.5 eV": 22, "2 eV": 8.6, "3 eV": 4.4, "5 eV": 4.3}, "plasmonic_quality_−ε1/ε2_at_633_nm": 2.0, "colour_CIELAB": {"L*": 91, "a*": 0, "b*": 5, "C*": 5}, "sunlight_absorbed_by_an_opaque_piece_percent": 21, "daylight_through_a_10_nm_film_percent": 36, "width_of_hyperbolic_range_eV": 0.0, "absorption_of_a_small_sphere_in_water_um2_per_um3": {"400 to 700 nm": 25, "700 to 1350 nm": 2.4}, "mean_interband_ε2_from_800_to_2500_nm": 49}, "structure": {"cell": {"a": 5.293, "b": 9.948, "c": 9.92}, "sites": [["Ca", "4k", 0.25, 0.25, 0.2466], ["Ag", "2a", 0, 0, 0], ["Ag", "4k", 0.25, 0.25, 0.5492], ["Ag", "4k", 0.25, 0.25, 0.9426], ["Ag", "8l", 0.2479, 0.4471, 0.7446], ["Zn", "2b", 0, 0.5, 0], ["Zn", "2c", 0.5, 0, 0.5], ["Zn", "2d", 0, 0, 0.5]], "relaxed_in": "r²SCAN", "starting_structure": "a guess, made by putting other elements into another crystal's structure, and relaxing or resizing it with learned potentials"}, "ground_state": {"method": "r²SCAN", "program": "dft", "energy_above_hull_meV_per_atom": 19, "magnetic_order": "none"}, "notes_on_the_results": {"notes": ["The free electrons' plasma energy is 5.20 eV (5.4 along a, 5.0 along b and 5.1 along c). With the transitions between bands, the lowest plasmon lies at 8.00 eV, where the mean ε₁ rises through zero and ε₂, with the free electrons' part, is 1.8. By axis, the lowest plasmons are: none under 8 eV along a, 7.95 eV along b and 8.00 eV (a zero at 7.63 eV is too damped) along c.", "The mean ε₂ of the transitions between bands is already over 1 at 0.3 eV, the lowest energy that is looked at, so no onset is given. A clear window, in which it stays under 1 just above the plasmon, is looked for only where the plasmon lies under 5 eV.", "Between 0.5 and 5 eV, a small sphere of it in water absorbs with its most prominent peak at 3.60 eV, where its cross-section for each volume is 98 μm² per μm³ and ε is −2.8 + 3.3i. The sphere's plasmon needs ε₁ near −3.5 and a small ε₂."]}, "run_times": {"this_property": ["r²SCAN single point with independent-particle optics (14 atoms, 256 k-points, 201 bands, k·p interpolation between the k-points): 7.1 min on 4 vCPUs (Intel Xeon)."]}}